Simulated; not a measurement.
{"material": "amorphous SiO₂/largely crystalline HfO₂ with an oxide layer of 75% Ta and 25% Li", "family": "dipole layers between amorphous silica and largely crystalline hafnia", "design": {"dopant": "Li", "codopant": "Ta", "share": 75}, "added_cations_1e14_per_cm2": {"Li": 1.81, "Ta": 5.44}, "method": "Learned potentials made this structure. NEP89 quenched the two films, and PET-MAD relaxed them, and then, with every mass set to 25 u, melted the middle of the stack at 5000 K, held it at 3200 K for 4.5 ps, cooled it to 1400 K in 9 ps and then to 100 K, and relaxed it. r²SCAN at 500 eV (PAW, Γ point, dipole correction) then relaxed it for up to 12 steps, towards 0.12 eV/Å. Atoms tagged 0 stayed where the potentials put them, and those tagged 2 moved as one body. The undoped stacks' and crystalline oxides' values were calculated beforehand in the DFT code, with the same PAW files. A threshold shift is the vacuum step of a blank, which is the same stack with a layer of HfO₂, less this stack's.", "check_against_measurements": "This method missed its check: for six elements, differences between mean shifts were 0.32 V off, where 0.25 was allowed and predicting no change gives 0.44. That supports a large change's direction, and not its size. The other quantities are unchecked. No measured shift was compared for Li.", "limits": "There is no silicon channel, gate metal or fixed charge, and the layer was put at the interface by hand. The potentials have no explicit long-range electrostatics. PET-MAD's energies favour large dipoles more than r²SCAN's do, so it probably exaggerates differences between layers. The slab's free faces can set its gap. The melt's height is fixed by an assumed volume for each oxide, which the added thickness mostly repeats.", "note": "This is one small glass. Its step scatters from glass to glass by 0.6 to 1.2 V, depending on the layer, so only the mean of many is a prediction. A state's shares are as the DFT code divides it among the atoms, and another division would give other shares.", "zero_of_the_shifts": "The blank only adds HfO₂ to HfO₂, which should shift nothing, yet its vacuum step lies 0.26 ± 0.05 V from that of the stack with no layer, for an unknown cause. So the zero of these shifts is unsure by about that much, and those from the blank were mostly more negative than the measured ones.", "threshold_shift_of_all_cells_V": {"mean": -0.517, "standard_error": 0.08, "cells": 126, "mean_from_the_stack_with_no_layer": -0.257}, "r2SCAN": {"vacuum_step_hafnia_less_silica_eV": -1.431, "slab_gap_eV": 3.869, "highest_filled_state_shares": {"O": 0.94, "Si": 0.0, "Hf": 0.02, "Ta": 0.03, "Li": 0.01}, "lowest_empty_state_shares": {"O": 0.37, "Si": 0.01, "Hf": 0.11, "Ta": 0.52, "Li": 0.0}, "threshold_shift_V": 0.683, "largest_force_left_eV_per_angstrom": 0.205, "dopants": {"Li": {"effective_coordination_number": 3.77, "oxygen_bond_angstrom": 1.982, "share_of_its_oxygens_on_Si": 0.11, "share_of_its_oxygens_on_Hf": 0.78}, "Ta": {"effective_coordination_number": 4.98, "oxygen_bond_angstrom": 1.943, "share_of_its_oxygens_on_Si": 0.32, "share_of_its_oxygens_on_Hf": 0.61}}, "Si_O_Si_bridges": 42, "oxygens_on_one_Si": 12, "O_O_bonds": 0}, "structure_from_the_learned_potentials": {"cell_angstrom": [10.5, 10.5, 29.0], "elements": "O Si Si O Si Si O O O O O O O O Si Si O Si O O Si O Si O O O O O O O O O Si Si Si Si O Si O O O O O O O O O Si Si Si O O Si O Si Si Si O O Si O Si O O O O O O O O Si O O O O Hf O Hf Hf O O Hf O O Hf O O O O O O O O O Hf O O O O Hf Hf O Hf Hf Hf O O Hf O Hf O O Hf Hf Hf O Hf O Hf Hf O Hf O O O O O O O O O O O O Hf O O Hf O O Hf Hf O O O O O O O Ta Li O Ta O O Li Ta O O O O O O Ta Ta O O Ta", "tags": "001111010100100111101010100001111000001110011111100001000101111000001001212112212111211222221112121212211222212222211212111111122121111222211212111111111111111111111111", "positions_angstrom": [[3.792, 8.636, 7.635], [7.759, 6.128, 5.902], [10.135, 1.031, 9.41], [7.639, 0.35, 12.526], [0.46, 8.418, 8.987], [2.612, 9.559, 13.723], [2.529, 9.743, 5.706], [3.757, 5.523, 9.766], [0.84, 8.974, 7.509], [9.679, 7.38, 8.981], [9.82, 1.981, 8.037], [0.315, 0.647, 6.017], [1.659, 7.45, 9.629], [5.934, 2.507, 5.611], [5.158, 8.145, 8.376], [7.663, 1.27, 11.19], [9.336, 7.22, 15.578], [3.189, 1.178, 9.045], [6.274, 1.074, 10.354], [5.305, 6.587, 7.994], [1.595, 3.217, 10.505], [7.894, 6.068, 7.513], [6.824, 5.633, 13.065], [7.062, 10.428, 5.565], [6.463, 3.383, 9.436], [6.581, 5.103, 5.453], [7.075, 1.338, 7.763], [5.059, 8.904, 5.328], [7.426, 7.683, 5.493], [4.835, 8.457, 9.974], [2.926, 8.96, 12.21], [5.147, 10.017, 12.059], [7.446, 4.114, 10.513], [0.003, 4.905, 6.04], [1.467, 10.311, 6.79], [2.9, 5.617, 5.835], [6.392, 8.9, 7.633], [5.436, 4.038, 5.919], [2.266, 6.085, 11.839], [5.736, 6.649, 13.656], [8.735, 0.793, 10.132], [0.161, 3.307, 5.887], [8.515, 2.015, 5.714], [6.705, 5.175, 11.504], [1.904, 0.553, 13.677], [0.478, 2.063, 10.332], [2.892, 2.613, 9.732], [9.452, 5.938, 14.555], [6.074, 1.844, 8.937], [7.073, 1.446, 6.145], [10.377, 5.223, 7.639], [4.625, 1.343, 8.343], [3.629, 8.592, 5.999], [8.634, 4.92, 9.724], [6.535, 8.962, 5.994], [9.963, 1.967, 6.417], [4.356, 5.309, 8.258], [1.876, 3.432, 12.091], [9.2, 5.596, 5.319], [2.227, 6.007, 10.228], [3.232, 0.021, 10.166], [4.022, 9.424, 11.058], [0.199, 9.958, 9.59], [1.372, 5.433, 5.367], [4.016, 4.548, 5.248], [2.956, 5.472, 7.46], [5.168, 4.098, 7.534], [2.117, 0.875, 7.864], [7.915, 2.874, 11.507], [3.246, 7.139, 5.427], [9.157, 5.873, 8.492], [7.771, 2.306, 16.524], [4.3, 7.403, 23.752], [9.438, 2.154, 13.865], [0.802, 10.217, 23.708], [5.798, 5.246, 19.607], [3.886, 6.0, 18.949], [0.802, 3.597, 22.218], [4.302, 8.849, 22.23], [8.918, 1.226, 19.31], [6.054, 5.012, 21.736], [2.506, 4.577, 19.651], [7.9, 4.111, 20.018], [0.71, 8.931, 20.164], [4.301, 3.596, 22.22], [1.704, 8.618, 14.665], [4.325, 3.68, 20.065], [6.053, 10.262, 21.746], [0.801, 4.963, 23.693], [7.799, 10.217, 23.707], [7.804, 4.964, 23.693], [2.552, 5.011, 21.737], [6.472, 9.499, 15.113], [6.549, 6.929, 19.077], [2.516, 10.035, 19.401], [7.799, 2.159, 23.748], [1.648, 5.764, 16.337], [7.799, 7.404, 23.751], [2.498, 3.501, 17.892], [6.05, 6.259, 23.323], [4.478, 2.557, 18.016], [4.299, 2.157, 23.751], [0.802, 8.851, 22.233], [0.852, 3.952, 16.625], [0.153, 8.678, 15.996], [2.552, 2.482, 21.935], [9.552, 7.736, 21.941], [7.801, 8.85, 22.231], [9.55, 10.263, 21.751], [7.889, 2.99, 14.768], [6.05, 7.736, 21.94], [2.55, 10.263, 21.748], [9.55, 6.258, 23.323], [9.55, 1.016, 23.332], [2.551, 6.259, 23.323], [1.208, 5.953, 19.007], [7.816, 2.664, 18.464], [0.801, 2.159, 23.747], [9.798, 5.128, 19.559], [6.05, 1.012, 23.329], [0.657, 1.913, 16.444], [2.595, 6.96, 17.56], [6.073, 1.767, 14.175], [9.065, 6.52, 18.465], [0.764, 3.658, 20.174], [4.329, 9.134, 20.134], [6.231, 9.237, 17.686], [9.55, 2.484, 21.937], [4.305, 10.215, 23.704], [9.78, 3.753, 18.043], [4.302, 4.963, 23.693], [3.502, 9.241, 17.668], [6.178, 1.432, 18.932], [1.269, 8.402, 17.568], [7.67, 7.545, 17.582], [9.552, 5.011, 21.735], [6.049, 2.484, 21.936], [7.8, 3.598, 22.218], [2.552, 7.737, 21.94], [1.352, 3.456, 14.647], [6.043, 10.06, 19.603], [2.551, 1.014, 23.33], [9.224, 9.172, 17.721], [0.801, 7.403, 23.752], [10.148, 10.371, 15.146], [8.365, 6.06, 13.346], [7.847, 9.259, 20.054], [6.709, 6.319, 16.307], [4.078, 9.845, 14.492], [0.499, 1.47, 14.652], [0.226, 2.205, 18.986], [3.63, 5.034, 14.064], [6.09, 0.012, 13.61], [9.269, 4.514, 15.348], [6.523, 4.368, 14.1], [4.709, 3.131, 14.567], [5.132, 5.771, 15.397], [1.272, 4.7, 9.905], [6.112, 3.869, 18.227], [4.7, 4.12, 16.212], [4.147, 7.2, 16.157], [0.787, 0.487, 18.871], [3.518, 1.164, 19.118], [4.817, 9.678, 16.405], [9.723, 9.98, 19.394], [4.706, 0.994, 16.635], [0.409, 5.916, 13.836], [1.959, 4.901, 13.339]]}, "structure_after_r2SCAN": {"cell_angstrom": [10.5, 10.5, 29.0], "elements": "O Si Si O Si Si O O O O O O O O Si Si O Si O O Si O Si O O O O O O O O O Si Si Si Si O Si O O O O O O O O O Si Si Si O O Si O Si Si Si O O Si O Si O O O O O O O O Si O O O O Hf O Hf Hf O O Hf O O Hf O O O O O O O O O Hf O O O O Hf Hf O Hf Hf Hf O O Hf O Hf O O Hf Hf Hf O Hf O Hf Hf O Hf O O O O O O O O O O O O Hf O O Hf O O Hf Hf O O O O O O O Ta Li O Ta O O Li Ta O O O O O O Ta Ta O O Ta", "tags": "001111010100100111101010100001111000001110011111100001000101111000001001212112212111211222221112121212211222212222211212111111122121111222211212111111111111111111111111", "positions_angstrom": [[3.792, 8.636, 7.635], [7.759, 6.128, 5.902], [10.163, 1.043, 9.41], [7.658, 0.34, 12.486], [0.47, 8.416, 8.994], [2.704, 9.4, 13.563], [2.529, 9.743, 5.706], [3.761, 5.526, 9.768], [0.84, 8.974, 7.509], [9.683, 7.377, 8.981], [9.82, 1.981, 8.037], [0.315, 0.647, 6.017], [1.662, 7.45, 9.648], [5.934, 2.507, 5.611], [5.158, 8.145, 8.376], [7.668, 1.262, 11.159], [9.29, 7.042, 15.418], [3.187, 1.192, 9.034], [6.286, 1.068, 10.327], [5.305, 6.587, 7.994], [1.62, 3.239, 10.52], [7.894, 6.068, 7.513], [6.914, 5.644, 12.832], [7.062, 10.428, 5.565], [6.498, 3.356, 9.378], [6.581, 5.103, 5.453], [7.075, 1.338, 7.763], [5.059, 8.904, 5.328], [7.426, 7.683, 5.493], [4.887, 8.439, 9.953], [2.981, 8.834, 12.054], [5.14, 10.073, 11.944], [7.473, 4.091, 10.434], [0.003, 4.905, 6.04], [1.467, 10.311, 6.79], [2.9, 5.617, 5.835], [6.392, 8.9, 7.633], [5.436, 4.038, 5.919], [2.294, 6.075, 11.878], [5.883, 6.649, 13.498], [8.755, 0.815, 10.113], [0.161, 3.307, 5.887], [8.515, 2.015, 5.714], [6.688, 5.214, 11.29], [2.054, 0.412, 13.543], [0.503, 2.079, 10.325], [2.906, 2.619, 9.731], [9.435, 5.797, 14.334], [6.072, 1.832, 8.919], [7.073, 1.446, 6.145], [10.377, 5.223, 7.639], [4.625, 1.343, 8.343], [3.629, 8.592, 5.999], [8.697, 4.861, 9.689], [6.535, 8.962, 5.994], [9.963, 1.967, 6.417], [4.356, 5.309, 8.258], [1.92, 3.455, 12.088], [9.2, 5.596, 5.319], [2.238, 6.01, 10.268], [3.222, -0.002, 10.106], [4.044, 9.412, 10.968], [0.21, 9.961, 9.592], [1.372, 5.433, 5.367], [4.016, 4.548, 5.248], [2.956, 5.472, 7.46], [5.168, 4.098, 7.534], [2.117, 0.875, 7.864], [7.888, 2.877, 11.503], [3.246, 7.139, 5.427], [9.157, 5.873, 8.492], [8.011, 1.989, 16.127], [4.618, 7.011, 23.442], [9.639, 2.019, 13.632], [1.121, 9.825, 23.398], [6.119, 4.836, 19.286], [4.127, 5.671, 18.626], [1.12, 3.206, 21.908], [4.621, 8.457, 21.92], [9.275, 0.902, 18.976], [6.373, 4.62, 21.426], [2.862, 4.224, 19.324], [8.185, 3.737, 19.689], [1.032, 8.538, 19.857], [4.62, 3.205, 21.91], [1.786, 8.413, 14.42], [4.635, 3.315, 19.769], [6.372, 9.87, 21.436], [1.12, 4.571, 23.383], [8.118, 9.825, 23.397], [8.123, 4.572, 23.383], [2.871, 4.619, 21.427], [6.593, 9.306, 14.911], [6.86, 6.529, 18.873], [2.855, 9.696, 19.223], [8.118, 1.767, 23.438], [2.22, 5.393, 15.719], [8.118, 7.012, 23.441], [2.908, 3.045, 17.628], [6.369, 5.867, 23.013], [4.82, 2.089, 17.756], [4.618, 1.765, 23.441], [1.12, 8.459, 21.923], [1.29, 3.721, 16.524], [0.219, 8.44, 15.696], [2.871, 2.091, 21.625], [9.87, 7.344, 21.631], [8.12, 8.458, 21.922], [9.869, 9.871, 21.441], [7.991, 2.804, 14.41], [6.369, 7.344, 21.63], [2.87, 9.872, 21.438], [9.869, 5.866, 23.013], [9.868, 0.624, 23.022], [2.87, 5.867, 23.013], [1.483, 5.27, 18.224], [8.135, 2.302, 18.059], [1.12, 1.767, 23.437], [10.027, 4.71, 19.244], [6.37, 0.62, 23.02], [0.884, 1.729, 16.319], [2.84, 6.642, 17.157], [6.031, 1.687, 14.053], [9.397, 6.244, 18.301], [1.082, 3.331, 19.849], [4.658, 8.728, 19.855], [6.417, 8.794, 17.452], [9.869, 2.092, 21.627], [4.624, 9.823, 23.394], [9.983, 3.431, 17.702], [4.621, 4.571, 23.383], [3.606, 8.806, 17.486], [6.556, 1.034, 18.598], [1.335, 7.833, 17.137], [7.968, 7.222, 17.385], [9.871, 4.619, 21.425], [6.368, 2.092, 21.626], [8.119, 3.206, 21.908], [2.871, 7.345, 21.63], [1.519, 3.265, 14.526], [6.342, 9.692, 19.317], [2.87, 0.622, 23.02], [9.453, 8.905, 17.463], [1.12, 7.011, 23.442], [10.287, 10.229, 14.995], [8.465, 6.056, 13.049], [8.151, 8.885, 19.746], [6.886, 6.029, 16.171], [4.175, 9.593, 14.328], [0.643, 1.32, 14.507], [0.55, 1.802, 18.496], [3.911, 4.852, 13.762], [6.077, -0.071, 13.524], [9.125, 4.368, 15.019], [6.646, 4.322, 13.817], [4.711, 3.062, 14.166], [5.39, 5.518, 15.141], [1.282, 4.714, 9.912], [6.411, 3.471, 17.888], [4.94, 3.881, 15.906], [4.421, 7.083, 15.85], [1.144, 0.087, 18.57], [3.94, 0.775, 18.994], [4.988, 9.168, 16.174], [10.04, 9.654, 19.122], [4.854, 0.51, 16.474], [0.441, 5.838, 13.799], [2.104, 4.884, 13.405]]}, "run_times": ["melt and quench of 2 cells with the learned potential PET-MAD, 64 runs (168 atoms): 2,199 to 11,601 s each on 4 vCPUs (AMD EPYC, Intel Xeon).", "r²SCAN relaxation, 127 runs (168 atoms): 124 to 690 s each on 16 vCPUs (AMD EPYC, Intel Xeon).", "HSE06 single point, 4 runs (168 atoms): 436 to 1,161 s each on 16 vCPUs (AMD EPYC, Intel Xeon)."]}